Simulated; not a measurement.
{"formula": "NbRuCuSn", "space_group": "F-43m", "property": "Mössbauer parameters", "of": {"nucleus": "99Ru"}, "method": {"name": "r²SCAN", "program": "dft", "known_error": "In our tests its isomer shifts missed 11 measured ones by 0.06 mm/s on average, of a range of 1.9."}, "notes": ["The parameters are for atoms at rest. Velocities are for the γ ray of 89.4 keV.", "The isomer shift is against Ru metal, from the density at the nucleus by a straight line that is fitted to the measured shifts of 11 sites. Four of those are complex ions, which we calculated in salts of our own choice.", "The values leave out spin–orbit coupling.", "The remaining notes are on the crystal's structure and ground state.", "In an intermetallic compound, boride, carbide or silicide of a transition metal, the gap in r²SCAN can be too wide as well as too narrow."], "values": {"sites": {"Ru": {"isomer_shift_mm_per_s": -0.27, "quadrupole_coupling_mm_per_s": 0}}}, "structure": {"cell": {"a": 6.324}, "sites": [["Nb", "4a", 0, 0, 0], ["Ru", "4c", 0.25, 0.25, 0.25], ["Cu", "4d", 0.75, 0.75, 0.75], ["Sn", "4b", 0.5, 0.5, 0.5]], "relaxed_in": "r²SCAN", "starting_structure": "a calculated one from the Open Quantum Materials Database"}, "ground_state": {"method": "r²SCAN", "program": "dft", "energy_above_hull_meV_per_atom": 105, "magnetic_order": "none"}, "notes_on_the_results": {"notes": ["By Löwdin's projections, Ru's d orbitals hold 7.54 electrons. These counts move charge from anions to cations, so they compare only between sites with like neighbours, and to about 0.03 electron."]}, "run_times": {"this_property": ["r²SCAN single point with electric field gradients (4 atoms, 9×9×9 k-mesh): 5 s on 4 vCPUs (AMD EPYC).", "r²SCAN single point (4 atoms, 9×9×9 k-mesh): 5 s on 4 vCPUs (AMD EPYC).", "Together these used 40 vCPU-seconds."]}}